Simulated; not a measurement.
{"formula": "Co23B6", "space_group": "Fm-3m", "property": "dilute substitutional solute", "of": {"solute": "S"}, "method": {"name": "r²SCAN supercell, relaxed in a fixed cell and corrected for its strain", "program": "dft", "known_error": "In pure non-magnetic metals, plain r²SCAN missed 22 measured heats of solution by 0.13 eV on average and up to 0.5, 32 changes of volume by 0.6 Å³ and up to 3.8, with transition metals' the worst, and 18 bindings with a vacancy by 0.07 eV and up to 0.2, and all three heats at saturation were 0.3 to 0.7 eV too high; no compound was checked; no magnet was checked in this functional."}, "notes": ["An element's sites are numbered in the order in which the structure lists them.", "The remaining notes are on the crystal's structure and ground state.", "r²SCAN puts the magnetic metals Cr, Fe and Co too low in energy beside many of their compounds, so one that has been made can seem unstable, most of all where that element is among its competing phases.", "r²SCAN can give a metal moments that are too large, or that the real one lacks, and can choose the wrong order."], "structure": {"cell": {"a": 10.373}, "sites": [["Co", "4a", 0, 0, 0], ["Co", "8c", 0.25, 0.25, 0.25], ["Co", "32f", 0.3798, 0.3798, 0.3798], ["Co", "48h", 0, 0.1706, 0.1706], ["B", "24e", 0.2759, 0, 0]], "relaxed_in": "r²SCAN", "starting_structure": "a measured one from the Crystallography Open Database"}, "values": {"replaces": "B", "heat_of_solution_from_its_element_eV": -0.06, "chemical_potential_of_the_replaced_atom_for_that_heat_from_its_element_eV": -0.57, "heat_of_solution_at_saturation_eV": 0.96, "change_of_volume_Å3_per_solute_atom": 6.8}, "ground_state": {"method": "r²SCAN", "program": "dft", "energy_above_hull_meV_per_atom": 34, "magnetic_order": "ferromagnetic"}, "notes_on_the_results": {"notes": ["One atom of S took the place of one of B or Co in a ferromagnetic supercell of 116 atoms that repeats every 10.4 Å, and the atoms were relaxed in the fixed cell. Each of five unlike sites was calculated.", "Its heat of solution on B is −0.06 eV, counted from orthorhombic S₈ (space group Fddd), so dissolving it gives off heat. By these energies the host lies above a mixture of other phases, and so can't grow in equilibrium. The conditions that those would set stand in for its growth, with a chemical potential, counted from the element at 0 K, of −0.57 eV for B. The heat would be 0.03 eV on Co2, 1.48 eV on Co1, 1.51 eV on Co4 and 2.38 eV on Co3. At saturation the heat on B is 0.96 eV, with chemical potentials, counted from the elements at 0 K, of −1.02 eV for S and −0.57 eV for B, in equilibrium with solid CoB from the Materials Project and solid CoS from our own calculations. That heat depends on how stable solid CoS really is, for which only a predicted structure was used. The higher the heat at saturation, the less dissolves. The host lies 34 meV per atom above its competing phases of other formulas, and is taken as level with them for the chemical potentials, which is a convention: setting them by the host and some of those phases could move a heat by many times that much.", "With the S on B, relaxing moves the nearest atoms: 8 Co by 0.08 Å outwards. The S stays on the site, and as nearest neighbours has 8 Co at 2.15 Å. By the cell's stress and the host's bulk modulus, each atom of S would swell the crystal by 6.8 Å³, or 71% of a mean atom's volume. For the fixed cell's strain, 0.02 eV has been taken off its energy there. For a large misfit, larger cells changed the heats by up to 0.2 eV in our three tests, and may change them by more. The S has next to no moment. It changes the crystal's net moment by −1.17 μB.", "On Co2 the S would change the volume by +0.1 Å³, has next to no moment, and has 4 Co at 2.20 Å. On Co1 it would change the volume by +3.2 Å³, has a moment of 0.21 μB along the host's, and has 12 Co at 2.51 Å and 6 B at 2.92 Å. On Co4 it would change the volume by +5.0 Å³, ends 1.01 Å off the site, has next to no moment, and has 6 Co at 2.15 to 2.20 Å and 2 B at 2.47 Å. On Co3 it would change the volume by +5.3 Å³, ends 0.56 Å off the site, has next to no moment, and has 1 B at 2.02 Å and 3 Co at 2.22 to 2.25 Å.", "No site between the atoms was calculated. Each cell was relaxed again after the S had been pushed 0.3 Å off its place, so that no symmetry could hold it. That lowered the cell's energy by 0.22 eV for the lone S on Co4 and 0.09 eV for the lone S on Co3, and the results above are for those forms. A lower form may still have been missed. Zero-point motion and the entropy of vibrations are left out."]}, "run_times": {"this_property": ["Choice of a supercell, 2 runs: 2 s each on 16 vCPUs (AMD EPYC).", "r²SCAN single point (29 atoms, 8×8×8 k-mesh, spin-polarised): 36 s on 16 vCPUs (AMD EPYC).", "r²SCAN single point, 7 runs (spin-polarised): from 35 s (29 atoms, 8×8×8 k-mesh) to 13 min (116 atoms, 128 k-points) on 16 vCPUs (AMD EPYC), summing to 45 min.", "r²SCAN single point, 2 runs (116 atoms, 128 k-points, spin-polarised): 21 to 22 min each on 32 vCPUs (Intel Xeon).", "r²SCAN relaxation in a fixed cell, 17 runs (116 atoms, 3×3×3 k-mesh, spin-polarised): from 79 s (4 steps) to 36 min (12 steps) on 16 vCPUs (AMD EPYC), summing to 2.8 h.", "Together these used 80 vCPU-hours.", "Its runs, timed or not, include those on the perfect crystal, but not any shared ones behind its elements' energies and its competing phases."]}}